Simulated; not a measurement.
{"formula": "Sr3Fe3TaSi2O14", "space_group": "P321", "property": "refractive index and optical absorption", "method": {"name": "r²SCAN+U by independent particles, moved to HSE06's gap, without excitons, local fields, phonons or spin–orbit coupling", "program": "dft", "known_error": "We have no test on magnets, and in our tests on 54 other crystals with direct gaps over 1.2 eV, it missed the refractive index measured below the gap by 3% on average."}, "notes": ["In a magnet one shift for all transitions is crude, and those within an ion's own shell, which colour many such crystals, are missing.", "The onsets share the error of HSE06's gap. In our tests on 44 magnetic insulators of 3d metals, HSE06 missed the measured gap, mostly an edge of absorption, by 0.7 eV on average, and was usually too wide.", "The remaining notes are on the crystal's structure and ground state.", "In our tests on oxides, the gap in r²SCAN with a U missed measured ones by 0.5 eV on average, and was about as often too wide as too narrow.", "r²SCAN+U can choose the wrong magnetic order, or give one to a crystal that really has none."], "caution": "Some of these results are doubtful; see the notes after them.", "structure": {"cell": {"a": 8.324, "c": 5.15}, "sites": [["Sr", "3e", 0.4303, 0, 0], ["Fe", "3f", 0.7515, 0, 0.5], ["Ta", "1a", 0, 0, 0], ["Si", "2d", "1/3", "2/3", 0.4608], ["O", "2d", "1/3", "2/3", 0.7716], ["O", "6g", 0.0859, 0.2193, 0.7706], ["O", "6g", 0.1671, 0.6923, 0.3292]], "relaxed_in": "r²SCAN+U (U = 2.5 eV on Fe)", "starting_structure": "a calculated one from the Materials Cloud three-dimensional crystals database, as copied in the data set Massive Atomic Diversity"}, "values": {"refractive_index_at_long_wavelengths": 1.85, "electronic_permittivity": 3.43, "refractive_index_at_589_nm": 1.89, "refractive_index_at_589_nm_by_polarisation": {"across c": 1.87, "along c": 1.93}, "birefringence_at_long_wavelengths": 0.055, "birefringence_at_589_nm": 0.062, "abbe_number": 29, "onset_of_direct_absorption_at_1_per_μm_eV": 4.37, "onset_above_band_gap_eV": 0.26, "onset_of_direct_absorption_at_10_per_μm_eV": 4.74, "direct_absorption_at_589_nm_per_μm": 0, "efficiency_of_an_ideal_solar_cell_0.5_μm_thick_by_direct_absorption_percent": 0.0}, "ground_state": {"method": "r²SCAN+U", "program": "dft", "energy_above_hull_meV_per_atom": 10, "magnetic_order": "ferrimagnetic", "kind_of_order_is_decided_in_this_method": false}, "notes_on_the_results": {"notes": ["Every transition is moved up by 1.14 eV, which makes the least direct gap 4.32 eV, as in HSE06. The band gap in HSE06 is 4.12 eV, and without a phonon or the flip of a spin nothing is absorbed between the two.", "The transition across r²SCAN+U's least direct gap, at L, is forbidden or nearly so: its Kane energy 2|p|²/m is under 0.01 eV. The first transition at that point whose mean Kane energy is 1 eV or more lies 1.33 eV higher.", "Some polarisation reaches 1 per μm at 4.35 eV, and at 4.51 eV all of them do, a spread of 0.17 eV. By axis, it is first reached at 4.36 eV across c and 4.51 eV along c.", "Up to 11 eV, the mean ε₂, smoothed, has peaks of 2.7 at 5.3 eV and 2.8 at 7.4 eV.", "The order of its spins splits polarisations that the given structure makes alike, so the spread of the onsets is unsure, and the birefringence may owe something to that order.", "The remaining notes are on the crystal's structure and ground state.", "The magnetic order is undecided, since most of the net moment is that of Fe spins, alone or in chains or layers, on which the other spins' couplings largely cancel, and no order was obtained that differs only in that these alternate.", "A non-collinear magnetic order, of which none was calculated, is likely to be lower."]}, "run_times": {"this_property": ["HSE06 single point with band energies (23 atoms, 36 k-points, bands at 2 k-points, spin-polarised): 4.4 min on 16 vCPUs (AMD EPYC).", "r²SCAN+U single point with independent-particle optics, 2 runs (23 atoms, 200 k-points, spin-polarised): 74 s (1 k-point for the optics, 71 empty bands) and 21 min (103 empty bands) on 16 vCPUs (AMD EPYC).", "Together these used 7.2 vCPU-hours."]}}